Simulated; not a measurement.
{"formula": "Sn3W(PO4)6", "space_group": "R3", "property": "effective masses", "method": {"name": "r²SCAN without spin–orbit coupling or phonons, as the bare bands' conductivity masses, averaged over each edge's carriers at 300 K", "program": "The DFT code and BoltzTraP2 26.3.1"}, "notes": ["A carrier's mass is the harmonic mean over directions.", "The distance to the next band is the least at one k-point, among the states within 0.1 eV of the edge.", "A density-of-states mass gives the effective density of states at 300 K, and can lie under the conductivity mass where a band isn't parabolic.", "Spin–orbit coupling on its heavy atoms can change the masses markedly.", "Coordinates of k are in the reciprocal axes of the conventional cell.", "The remaining notes are on the crystal's structure and ground state.", "In a wide-gap oxide of Ti, V, Nb, Ta, Mo or W, the gap in r²SCAN is typically 0 to 15% below the measured edge of absorption, by our tests.", "With spin–orbit coupling a gap in r²SCAN is usually too narrow, so it needn't be nearer the real one than the gap without."], "caution": "Some of these results are doubtful; see the notes after them.", "values": {"electron_mass_mₑ": 19, "electron_masses_by_direction_mₑ": {"in the ab plane": 18, "along c": 23}, "electron_density_of_states_mass_mₑ": 16, "effective_density_of_conduction_states_at_300_K_per_cm3": 1.6e+21, "conduction_bottom_at": "zone-boundary point k = (0, 0.5, 1)", "distance_to_the_next_conduction_band_eV": 0.01, "hole_mass_mₑ": 9.5, "hole_masses_by_direction_mₑ": {"in the ab plane": 25, "along c": 4.2}, "hole_density_of_states_mass_mₑ": 14, "effective_density_of_valence_states_at_300_K_per_cm3": 1.3e+21, "valence_top_at": "near k = (0, 0, 0.44)", "distance_to_the_next_valence_band_eV": 0.0}, "structure": {"cell": {"a": 8.501, "c": 22.473}, "sites": [["Sn", "3a", 0, 0, 0], ["Sn", "3a", 0, 0, 0.2136], ["Sn", "3a", 0, 0, 0.5054], ["W", "3a", 0, 0, 0.7152], ["P", "9b", 0.0466, 0.3797, 0.2737], ["P", "9b", 0.0533, 0.6702, 0.7756], ["O", "9b", 0.0072, 0.8092, 0.0507], ["O", "9b", 0.026, 0.2052, 0.9491], ["O", "9b", 0.0723, 0.2211, 0.5568], ["O", "9b", 0.0873, 0.2262, 0.2645], ["O", "9b", 0.1528, 0.4825, 0.3319], ["O", "9b", 0.1555, 0.6709, 0.4309], ["O", "9b", 0.1772, 0.7284, 0.1207], ["O", "9b", 0.1879, 0.7442, 0.8269]], "relaxed_in": "r²SCAN", "starting_structure": "a calculated one from the Alexandria database"}, "ground_state": {"method": "r²SCAN", "program": "dft", "energy_above_hull_meV_per_atom": 5, "magnetic_order": "none"}, "notes_on_the_results": {"notes": ["The conduction band comes within 0.02 eV of its bottom at a point near k = (0, 0, 0.44) too."], "on_the_method": {"known_error": "We have no test on bands as narrow as its electrons' and holes', whose masses depend strongly on the functional, and whose real carriers often hop as small polarons."}}, "run_times": {"this_property": ["r²SCAN single point with band energies, 6 runs (34 atoms, 25 k-points): from 12 s (bands at 17 k-points) to 2.5 min (bands at 320 k-points) on 16 vCPUs (AMD EPYC), summing to 8.2 min.", "r²SCAN single point with band energies (34 atoms, 25 k-points, bands at 1 k-point): 17 s on 4 vCPUs (AMD EPYC).", "BoltzTraP2, band interpolation and Boltzmann transport (34 atoms, 11 bands, 392 irreducible k-points): 17 s on 4 vCPUs (AMD EPYC).", "Together these used 2.2 vCPU-hours."]}}